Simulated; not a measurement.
{"formula": "MgTi2O5", "space_group": "Cmc2_1", "property": "Pockels effect", "method": {"name": "r²SCAN perturbation theory for χ⁽²⁾, the Raman tensors, the Born charges and the vibrations at Γ, in a clamped cell at 0 K and at low optical frequency", "program": "The DFT code, with our own scripts for combining those by Veithen, Gonze and Ghosez's formula", "known_error": "In our tests on ten bulk crystals with gaps over 1.5 eV in r²SCAN, a main entry was typically 16% from the measured one and 0.6 to 1.3 times it, but three or four times off against films of AlN and GaN, and other entries were rougher."}, "notes": ["r is in Voigt's notation, with x, y and z along a, b and c. Symmetry gives the entries that aren't listed, and all change sign in the inverted crystal.", "Each largest value is over all polarisations of the light and directions of the field. The field's sense, which isn't given, is the one that makes r positive, and its parts' signs follow that.", "A field E changes the refractive index n by −n³rE/2.", "The remaining notes are on the crystal's structure and ground state.", "In a wide-gap oxide of Ti, V, Nb, Ta, Mo or W, the gap in r²SCAN is typically 0 to 15% below the measured edge of absorption, by our tests."], "structure": {"cell": {"a": 3.742, "b": 9.848, "c": 9.85}, "sites": [["Mg", "4a", 0, 0.1438, 0], ["Ti", "4a", 0, 0.1348, 0.3787], ["Ti", "4a", 0, 0.1852, 0.6824], ["O", "4a", 0, 0.043, 0.8141], ["O", "4a", 0, 0.0482, 0.5527], ["O", "4a", 0, 0.2539, 0.1974], ["O", "4a", 0, 0.2935, 0.5129], ["O", "4a", 0, 0.3186, 0.8549]], "relaxed_in": "r²SCAN", "starting_structure": "a calculated one from the Materials Project"}, "values": {"largest_r_pm_per_V": 9.45, "largest_n3r_pm_per_V": 111, "largest_n3r_over_the_permittivity_along_the_field_pm_per_V": 2.17, "of_the_largest_r": {"light_polarised": "along c", "field": "along c", "electrons_part_pm_per_V": 0.7, "ions_part_pm_per_V": 8.74, "clamped_permittivity_along_the_field": 57.4, "vibrations_that_give_most": [{"frequency_cm-1": 218, "part_pm_per_V": 4.79, "kinetic_energy": "46% on O, 36% on Ti and 17% on Mg"}, {"frequency_cm-1": 138, "part_pm_per_V": 1.51, "kinetic_energy": "73% on O, 16% on Ti and 11% on Mg"}]}, "of_the_largest_n3r_over_the_permittivity": {"light_polarised": "at θ = 3° from z and φ = 89° from x", "field": "at θ = 52° from z and φ = 90° from x", "refractive_index": 2.276, "r_pm_per_V": 5.81, "electrons_part_pm_per_V": 0.43, "ions_part_pm_per_V": 5.38, "clamped_permittivity_along_the_field": 31.5, "vibrations_that_give_most": [{"frequency_cm-1": 218, "part_pm_per_V": 2.93, "kinetic_energy": "46% on O, 36% on Ti and 17% on Mg"}, {"frequency_cm-1": 138, "part_pm_per_V": 0.92, "kinetic_energy": "73% on O, 16% on Ti and 11% on Mg"}]}, "r_pm_per_V": {"r33": -9.45, "r13": -6.03, "r42": -0.52, "r51": 0.14, "r23": -0.11}, "electrons_parts_pm_per_V": {"r33": -0.7, "r13": 0.02, "r42": -0.02, "r51": 0.02, "r23": -0.02}, "ions_parts_pm_per_V": {"r33": -8.74, "r13": -6.05, "r42": -0.51, "r51": 0.12, "r23": -0.09}, "refractive_indices_for_light_polarised": {"along a": 2.206, "along b": 2.153, "along c": 2.276}}, "measured": ["Measured on MgTi2O5 (Cmcm): refractive index 2.19 (at 589 nm, middle principal value).", "Measured on MgTi2O5 (Cmcm): refractive index 2.11 (at 589 nm, least principal value).", "Measured on MgTi2O5 (Cmcm): refractive index 2.23 (at 589 nm, greatest principal value)."], "ground_state": {"method": "r²SCAN", "program": "dft", "energy_above_hull_meV_per_atom": 23, "magnetic_order": "none"}, "notes_on_the_results": {"notes": ["The electrons' response keeps r²SCAN's own gap, which is about 3.3 eV on its k-mesh, though a mesh can miss the band edges. The cell is clamped, as above its acoustic resonances, so the part that a piezoelectric strain adds is left out.", "The product n³r is largest for about the same light and field as r.", "The remaining notes are on the crystal's structure and ground state.", "The crystal lies 23 meV per atom above another structure of this formula, one from the Materials Project in space group Cmcm."]}, "run_times": {"this_property": ["r²SCAN DFPT Raman tensors and χ⁽²⁾ with their ground state (16 atoms, 50 k-points, further k-points of its own for the field's response): 43 s on 16 vCPUs (AMD EPYC).", "r²SCAN DFPT Γ-point phonons, permittivity and Born charges with their ground state (16 atoms, 48 k-points, further k-points of its own for the field's response): 31 s on 16 vCPUs (AMD EPYC).", "Together these used 20 vCPU-minutes."]}}